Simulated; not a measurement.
{"molecule": "AlCl3(AsH3)", "what": "The cross section and rate for the ionisation of (arsine)trichloroaluminium by electrons, with its polarisability, in the gas", "formula": "H3AlAsCl3", "ligands": {"AsH3": "arsine"}, "about": "Each species is calculated as one molecule in vacuum, in its lowest form found. Molecules are chosen to fill series, and some have never been made.", "series": ["The ions of MCl3(AsH3), in the gas", "The ions of Al(AsH3)X3, in the gas", "The ions of AlCl3L (L neutral), in the gas", "The ions of AlClₙ(AsH3), in the gas"], "method": {"structure": "The lowest form found of the neutral, a singlet, from starts that the learned potential OrbMol-v2 proposed. It was relaxed in ωB97X-D3(BJ), in PySCF.", "cross_section": "The binary-encounter-Bethe (BEB) model of Kim and Rudd (Phys. Rev. A 50, 3954), a formula with no fitted constant, on the binding and kinetic energies of Hartree–Fock orbitals from PySCF 2.15.1. Those are in def2-TZVP. The level with the largest share (94%) of the orbital that ωB97X-D3(BJ)'s ion lacks is moved to ωB97M-V's vertical ionisation energy, as is any that lies above that, and the others keep Hartree–Fock's energies, which are often too deep. The rates depend strongly on those levels, so they're rougher than the peak. It's the total over all the ions that a collision gives, but leaves out excitation followed by autoionisation. Orbitals of like energies are listed together. Atoms beyond Ne have that basis uncontracted, and SBKJC core potentials, after Huo and Kim (Chem. Phys. Lett. 319, 576). Ionisation from those cores is left out.", "on_G₀W₀'s_levels": "The same sum, on ωB97X-D3(BJ)'s orbitals in that basis, with their binding energies from PySCF's G₀W₀ (density-fitted, by analytic continuation), and with no level moved. Each estimates a band of the photoelectron spectrum, without spin–orbit coupling, though beyond about 20 eV a real band often breaks up into satellites. Levels that DFT puts deeper than 40 eV only keep DFT's energies, and are marked so. A level's make-up is Löwdin's, in the free atoms' orbitals.", "dipole_and_polarisability": "ωB97M-V without its VV10 term, in PySCF, with all electrons in x2c-TZVPPall and diffuse functions. The polarisability is the electronic part alone, from the dipole in small static fields."}, "checks_against_measurements": ["On 13 measured peak cross sections of main-group molecules (etchants, CO2 and halides of Si, Ga, Ge and Sn), BEB on Hartree–Fock's levels is off by a mean of 1.54 Å² (20.6%), and it misses the limits that were set beforehand (20% in values, 50% in their differences, and 85% of those with the right sign). Its mean signed error is -9.8%, and its largest is 3.71 Å². Its differences between related molecules are 38% off, and 10 of the 11 that are clearly not zero have the right sign. On those 13, BEB on G₀W₀'s levels is off by 22.7%, and misses the limits too. On 7 more (alcohols, oxides of nitrogen and C2H2), which are too few to judge, the two are off by 12.5% and 20.6%, or 16.1% and 19.5% with a rough value for SiMe4.", "The rates, and the cross sections away from the peak, aren't checked.", "On 240 measured photoelectron bands up to 20 eV, of 50 small closed-shell molecules with no metal (matched in order), G₀W₀ is off by a mean of 0.24 eV (1.6%) and at most 1.0 eV, which passes the limit of 3% that was set beforehand. On 58 measured first bands of closed shells, many with heavy atoms, G₀W₀ is off by a mean of 0.15 eV (1.3%) and at most 0.5 eV, which passes the limit of 3% that was set beforehand. Radicals' aren't checked.", "On 16 measured polarisabilities (of hydrides, halides, three metallocenes and OsO4), ωB97M-V is off by a mean of 0.31 Å³ (3.6%), which passes the limit of 6% that was set beforehand, as do its trends. It had no case like this one, so this counts as unchecked."], "vertical_ionisation_energy_eV": {"ωB97M-V": 10.95, "PBE0-D3(BJ)": 10.55, "r²SCAN-D4": 10.3, "B2GP-PLYP-D3(BJ)": 10.88, "CCSD(T)": 11.14}, "Hartree–Fock_orbitals_[binding_eV,kinetic_eV,electrons]": [[11.7, 20.7, 2, "moved to the ionisation energy"], [11.9, 24.1, 2], [12.4, 22.9, 4], [12.7, 22.4, 4], [14.0, 17.1, 2], [14.0, 21.6, 4], [15.7, 15.0, 4], [16.4, 16.4, 2], [25.0, 9.9, 2], [29.2, 14.1, 6]], "BEB_cross_section_Å²": {"12 eV": 0.146, "15 eV": 1.97, "20 eV": 6.25, "30 eV": 11.7, "50 eV": 15.8, "70 eV": 16.4, "100 eV": 15.5, "200 eV": 11.8, "500 eV": 6.66, "1000 eV": 3.97}, "its_peak": {"eV": 66, "Å²": 16.4}, "BEB_rate_coefficient_for_Maxwellian_electrons_m³_per_s": {"kT = 2 eV": {"value": 2.6e-16, "with_the_methods'_highest_and_lowest_ionisation_energies": [2.5e-16, 3e-16]}, "kT = 3 eV": {"value": 2.7e-15, "with_the_methods'_highest_and_lowest_ionisation_energies": [2.7e-15, 3e-15]}, "kT = 5 eV": {"value": 2.1e-14, "with_the_methods'_highest_and_lowest_ionisation_energies": [2e-14, 2.2e-14]}, "kT = 10 eV": {"value": 1.1e-13, "with_the_methods'_highest_and_lowest_ionisation_energies": [1.1e-13, 1.2e-13]}}, "on_G₀W₀'s_levels": {"G₀W₀_levels_[binding_eV,kinetic_eV,electrons,make-up]": [[11.2, 21.4, 2, "62% Cl 3p, 26% As 4p"], [11.3, 24.4, 2, "100% Cl 3p"], [11.7, 23.1, 4, "98% Cl 3p"], [12.0, 22.6, 4, "98% Cl 3p"], [13.3, 16.8, 2, "50% Cl 3p, 26% As 4p"], [13.3, 21.6, 4, "87% Cl 3p"], [15.1, 15.1, 4, "49% H 1s, 46% As 4p"], [15.4, 15.9, 2, "53% Cl 3p"], [22.7, 10.1, 2, "60% As 4s, 32% H 1s"], [24.5, 14.8, 4, "85% Cl 3s"], [24.9, 13.1, 2, "82% Cl 3s"]], "BEB_cross_section_Å²": {"12 eV": 0.224, "15 eV": 2.64, "20 eV": 7.39, "30 eV": 13.4, "50 eV": 17.6, "70 eV": 18.0, "100 eV": 17.0, "200 eV": 12.8, "500 eV": 7.16, "1000 eV": 4.26}, "its_peak": {"eV": 64, "Å²": 18.1}, "BEB_rate_coefficient_for_Maxwellian_electrons_m³_per_s": {"kT = 2 eV": 3.5e-16, "kT = 3 eV": 3.4e-15, "kT = 5 eV": 2.5e-14, "kT = 10 eV": 1.3e-13}, "agreement": "Its first level, at 11.24 eV, is 3% above ωB97M-V's vertical ionisation energy without its spin–orbit shift. Its peak is 10% above that on Hartree–Fock's levels, and its rate at kT = 3 eV is 26% above theirs."}, "in_ωB97M-V": {"dipole_moment_D": 5.25, "mean_polarisability_Å³": 14.5}, "atoms_in_ωB97X-D3(BJ)_Å": "Al 0.000 0.000 0.000; Cl 1.392 -0.998 -1.219; Cl -1.623 0.932 -0.956; Cl -0.336 -0.785 1.920; As 1.364 2.048 0.610; H 1.833 2.931 -0.506; H 2.657 1.836 1.335; H 0.729 3.071 1.501", "run_times": ["ωB97X-D3(BJ) relaxations of a neutral species, with its vibrations, and its single points in four functionals and with spin–orbit coupling, and its ions at that structure, its Hartree–Fock orbitals and its dipole in small fields, in PySCF (8 atoms): 753 s on 4 vCPUs (AMD EPYC).", "ωB97X-D3(BJ) single points of a neutral and its cation, with the neutral's Hartree–Fock orbitals and G0W0 levels, in PySCF (8 atoms): 138 s on 4 vCPUs (Intel Xeon)."]}